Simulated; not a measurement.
{"title": "On bare hexagonal La₂O₃(0001), one La atom takes 3 CH₃COO", "sort": "removal by an acid", "process": "A model of a step in thermal atomic layer etching. Materials and reagents are varied systematically, so this pair needn't be a known or workable etch.", "surface": "bare hexagonal La₂O₃(0001). The reacting atom is one of the top La atoms, chosen for its low coordination. It starts with 6 O as neighbours.", "notation": "Each energy is that of its equation's right side less the left, so it's negative where energy is released. What isn't in square brackets is a gas.", "series": [{"series": "On oxides, a metal atom takes 3 CH₃COO", "what_changes": "the surface", "here": "bare hexagonal La₂O₃(0001)"}, {"series": "On bare hexagonal La₂O₃(0001), one La atom takes 3 of an anionic ligand", "what_changes": "the ligand", "here": "CH₃COO"}, {"series": "On bare hexagonal La₂O₃(0001), one La atom takes one CH₃COO after another", "what_changes": "their number", "here": 3}, {"series": "On oxides, a metal atom takes as many CH₃COO as its valence", "what_changes": "the surface", "here": "bare hexagonal La₂O₃(0001)"}], "method": {"slab": "The slab was cut from the bulk crystal, with 2 layers of five planes, of which the lowest is held. Its back is bare and relaxed. For this record DFT relaxed all but the 45 held atoms of the slab's 90 (La₃₆O₅₄), in a periodic cell of 11.79 by 11.79 Å at 120° (1.20 nm²) that is 30 Å high.", "dft": "Plane-wave PAW DFT in our DFT code, with a cutoff of 570 eV (around which the plane waves fade out), a 2×2 mesh of k-points shifted from Γ by 0.5 and 0.5 of a step, Gaussian smearing of 0.02 eV and a dipole correction. Each gas is one molecule in a box, at the same cutoff. Structures were converged on r²SCAN+rVV10's own forces, to 0.03 eV/Å unless a doubt says otherwise, by our optimiser, in which a learned potential only chooses the next point. Each energy is then a single point with a search for lower electronic states, magnetic ones included. The values in HSE06-D3(BJ), rev-vdW-DF2, RPBE and ωB97M-V are such single points on r²SCAN+rVV10's structures, and not those methods' own minima or saddles. RPBE has no dispersion term, so can put a state that dispersion binds, as it does a large adsorbed molecule, far too high.", "search": "Each changed surface was searched with the potential PET-MAD-S 1.6, learned from r²SCAN without spin, with D3(BJ) added, in 432 to 480 relaxations from random starts, short hot dynamics, ligands placed anew, hops of anions and hops of protons. Only forms in which every ligand is whole and bonded to the reacting atom, and no other metal atom has moved by over 1.6 Å, were counted. Those counts include a deeper search, from new starts and with more moves of anions, for the surface with 2 CH₃COO on its La atom and 2 H on its O atoms, the surface with 3 CH₃COO on its La atom and 3 H on its O atoms and the surface without its La atom and with 3 H in its place. The vacancy was also searched without the limit on moves, which gained 0.1 eV at most. Molecules' shapes and spins were searched with the learned potential OrbMol-v2. DFT relaxed the lowest one or few of each, and its own lowest is given. A lower form may exist.", "crystal": "The bulk crystal is La₂O₃ in the space group P-3m1, relaxed in r²SCAN+rVV10, with a 6×6×3 mesh of k-points."}, "known_errors": ["This sort missed our check against whether acetylacetone etches oxide powders continuously, a little or not at all, which tests only an order. Over 9 cases, the energy of an atom's whole removal from one flat face in r²SCAN+rVV10 put 7 of 20 like pairs (35%) in the measured order, where the mark was 75% and chance gives 50%. So these energies alone don't tell which oxides an acid etches. No other acid was tested. Split afterwards, 4 of 6 pairs of one valence were right, but only 3 of the other 14. The likely reason is that these energies lack the entropy of the gas that is used up, and so favour a metal that takes more ligands.", "A search with twice the effort and another seed led DFT to a form of one of the changed surfaces over 0.1 eV lower in 11 of 46 repeated cases (by up to 1.33 eV). Those repeats were made without any deeper search. On halides, slabs with 1.5 to 2.1 times the atoms changed 12 cases' energies by 0.076 eV on average (2.1% of their mean size), and by at most 0.22. VASP, on the same structures and where it found the same total moments, changed 26 cases' energies by 0.035 eV on average (1.3% of their mean size), and by at most 0.18. A finer k-mesh changed 24 cases' energies by 0.007 eV on average (0.2% of their mean size), and by at most 0.08.", "With two or more ligands on the atom, one search alone can miss a far lower form. ", "Molecules and crystals passed our check of the changes between like cases, against measured or tabulated enthalpies, which include the vibrations that these energies lack. r²SCAN+rVV10's mean errors, with their shares of the enthalpies' mean size, were 0.17 eV (5%) for 19 sublimations of halides, 0.10 eV (9%) for 13 gaseous dimers and adducts, 0.31 eV (33%) for 9 gas reactions that each exchange two to four F for Cl (half of it from InF₃ alone) and 0.33 eV (35%) for 4 reactions that form gaseous acetylacetonates. In the first two groups its values mostly lie above the enthalpies. On r²SCAN+rVV10's structures the four shares were 4, 8, 50 and 52% in HSE06-D3(BJ); 11, 10, 39 and 46% in rev-vdW-DF2; 43, 42, 41 and 53% in RPBE; 4, 5, 35 and 24% in ωB97M-V.", "Energies are electronic ones, extrapolated to no smearing, with no zero-point, thermal or entropy terms and no spin–orbit coupling. They hold for this slab and coverage, and the slab's size wasn't varied for this case.", "These are differences between minima. No barrier was calculated, nor any decomposition of the ligands, and each gas is the one written molecule, though some would condense or form larger ones."], "values": [{"quantity": "energy to take up the last ligand from its acid", "definition": "[the surface with 2 CH₃COO on its La atom and 2 H on its O atoms] + CH₃COOH → [the surface with 3 CH₃COO on its La atom and 3 H on its O atoms]", "eV": {"r²SCAN+rVV10": -2.27, "HSE06-D3(BJ)": -2.31, "rev-vdW-DF2": -2.01, "RPBE": -1.2, "ωB97M-V": -2.37}, "agreement": "The 4 methods with dispersion agree on the sign, and span 0.36 eV, or 16% of r²SCAN+rVV10's value. RPBE, without dispersion, has the same sign as r²SCAN+rVV10."}, {"quantity": "energy for the atom to leave with its ligands", "definition": "[the surface with 3 CH₃COO on its La atom and 3 H on its O atoms] → [the surface without its La atom and with 3 H in its place] + La(CH₃COO)₃", "eV": {"r²SCAN+rVV10": 4.96, "HSE06-D3(BJ)": 5.17, "rev-vdW-DF2": 4.2, "RPBE": 1.13, "ωB97M-V": 5.2}, "agreement": "The 4 methods with dispersion agree on the sign, and span 1.00 eV, or 20% of r²SCAN+rVV10's value. RPBE, without dispersion, has the same sign as r²SCAN+rVV10."}, {"quantity": "energy of the whole removal from this site", "definition": "[the starting surface] + 3 CH₃COOH → [the surface without its La atom and with 3 H in its place] + La(CH₃COO)₃", "eV": {"r²SCAN+rVV10": -1.44, "HSE06-D3(BJ)": -1.28, "rev-vdW-DF2": -1.34, "RPBE": -1.79, "ωB97M-V": -1.44}, "agreement": "The 4 methods with dispersion agree on the sign, and span 0.16 eV, or 11% of r²SCAN+rVV10's value. RPBE, without dispersion, has the same sign as r²SCAN+rVV10."}, {"quantity": "energy of the whole removal from the bulk crystal", "definition": "[one La atom's share of the bulk crystal] + 3 CH₃COOH → La(CH₃COO)₃ + 1.5 H₂O", "eV": {"r²SCAN+rVV10": 0.09, "HSE06-D3(BJ)": 0.29, "rev-vdW-DF2": 0.05, "RPBE": -0.69, "ωB97M-V": 0.13}, "agreement": "The 4 methods with dispersion agree on the sign, and span 0.24 eV. RPBE, without dispersion, has the opposite sign to r²SCAN+rVV10."}], "notes": ["In the search for the surface with 3 CH₃COO on its La atom and 3 H on its O atoms, the learned potential met a form 0.20 eV below its own lowest, in which a ligand was no longer bonded to the reacting atom, and which DFT didn't calculate. That form was passed over, so the state may be metastable."], "states": {"about": "All of these are r²SCAN+rVV10's, unless a key names another method. An atom's number is its place in the cell, and a bonded neighbour is any atom within about 1.3 times the sum of the covalent radii. A slab's gap and edges are those of the whole thin slab at its k-points, surface states and underside included, so they aren't the material's own. Those points omit Γ, so they can overstate even the slab's gap, and serve only to compare states. Where a molecule has no bound empty level, its LUMO is a state of its box. The dipole is the whole cell's, and is positive where its positive end is on top. Numbers differ from state to state. Positions are those of the reacting atom, its ligands and their bonded neighbours, or of the atoms around a vacancy, with the vacuum along +z.", "each": [{"state": "the starting surface", "formula": "La₃₆O₅₄", "bonded_neighbours_Å": {"La78": "O87 2.35, O90 2.35, O86 2.35, O69 2.72, O70 2.72, O72 2.72"}, "bonds_that_tie_it_to_the_surface_Å": {"La78": [2.35, 2.35, 2.35, 2.72, 2.72, 2.72]}, "bader_charges_e": {"La78": 2.09}, "gap_eV": {"r²SCAN+rVV10": 4.45, "HSE06-D3(BJ)": 5.39}, "band_edges_from_the_vacuum_eV": {"r²SCAN+rVV10": {"highest_filled": -5.74, "lowest_empty": -1.29}, "HSE06-D3(BJ)": {"highest_filled": -6.37, "lowest_empty": -0.98}}, "dipole_e_Å": 0.01, "positions_Å": "O69 0.00 6.80 14.16; O70 1.96 10.20 14.16; O72 3.92 6.80 14.16; La78 1.96 7.94 15.67; O86 1.96 5.67 16.27; O87 0.00 9.07 16.27; O90 3.92 9.07 16.27"}, {"state": "the surface with 2 CH₃COO on its La atom and 2 H on its O atoms", "formula": "La₃₆C₄H₈O₅₈", "other_starts_relaxed_by_dft_lie_higher_by_eV": [0.04, 0.04, 0.11], "bonded_neighbours_Å": {"La78": "O86 2.30, O87 2.32, O90 2.35, O91 2.65, O69 2.76, O99 2.85, O72 2.88", "H98": "O82 0.96", "H106": "O88 0.97"}, "bonds_that_tie_it_to_the_surface_Å": {"La78": [2.3, 2.32, 2.35, 2.76, 2.88]}, "ligands'_bonds_to_metal_atoms_Å": ["CH₃COO: O91–La76 2.83, O91–La78 2.65, O91–La79 3.03, C92–La79 3.05, O94–La79 2.60", "CH₃COO: O99–La75 2.65, O99–La78 2.85, C100–La75 3.01, O102–La75 2.71, O102–La76 2.66"], "rise_from_its_starting_place_Å": 0.1, "bader_charges_e": {"La78": 2.12, "O91": -1.31, "O94": -1.29, "O99": -1.29, "O102": -1.3, "sum over the ligands": -1.64}, "gap_eV": {"r²SCAN+rVV10": 4.26, "HSE06-D3(BJ)": 5.17}, "dipole_e_Å": 0.24}, {"state": "the surface with 3 CH₃COO on its La atom and 3 H on its O atoms", "formula": "La₃₆C₆H₁₂O₆₀", "other_starts_relaxed_by_dft_lie_higher_by_eV": [0.04, 0.04, 0.09, 0.09, 0.09, 0.16], "bonded_neighbours_Å": {"La78": "8 O at 2.31 to 2.96", "H98": "O82 0.96", "H106": "O88 0.96", "H114": "O86 0.97"}, "bonds_that_tie_it_to_the_surface_Å": {"La78": [2.31, 2.34, 2.49, 2.74, 2.76]}, "ligands'_bonds_to_metal_atoms_Å": ["CH₃COO: O91–La76 2.85, O91–La78 2.60, O91–La79 2.92, O94–La79 2.57", "CH₃COO: O99–La75 2.69, O99–La78 2.96, C100–La75 2.99, O102–La75 2.73, O102–La76 2.61", "CH₃COO: O107–La78 2.73, O107–La81 2.67, O110–La77 2.67"], "rise_from_its_starting_place_Å": 0.14, "bader_charges_e": {"La78": 2.17, "O91": -1.31, "O94": -1.29, "O99": -1.29, "O102": -1.3, "O107": -1.32, "O110": -1.29, "sum over the ligands": -2.46}, "gap_eV": {"r²SCAN+rVV10": 4.2, "HSE06-D3(BJ)": 5.12}, "band_edges_from_the_vacuum_eV": {"r²SCAN+rVV10": {"highest_filled": -5.19, "lowest_empty": -0.99}, "HSE06-D3(BJ)": {"highest_filled": -5.81, "lowest_empty": -0.69}}, "dipole_e_Å": 0.28, "positions_Å": "O69 0.18 6.34 14.29; O72 3.77 6.29 14.32; La75 -1.97 7.94 15.77; La76 0.07 11.22 15.85; La77 4.09 4.51 15.89; La78 1.99 7.75 15.81; La79 3.87 11.27 15.62; La81 5.95 7.88 15.71; O82 5.92 12.40 16.80; O86 1.84 5.46 16.76; O87 0.13 8.97 15.18; O88 1.96 12.69 16.78; O90 3.89 8.98 15.21; O91 2.04 9.83 17.38; C92 2.91 10.01 18.30; C93 2.70 9.33 19.62; O94 3.91 10.75 18.14; H95 3.65 9.21 20.14; H96 2.06 9.97 20.24; H97 2.20 8.37 19.49; H98 5.70 12.18 17.71; O99 -0.21 7.73 17.79; C100 -0.65 8.79 18.32; C101 -0.71 8.91 19.82; O102 -1.14 9.75 17.64; H103 -1.75 8.74 20.11; H104 -0.08 8.17 20.31; H105 -0.45 9.92 20.13; H106 2.15 12.63 17.72; O107 4.07 7.35 17.53; C108 4.43 6.48 18.40; C109 5.48 6.88 19.40; O110 3.98 5.31 18.44; H111 6.41 6.37 19.10; H112 5.65 7.95 19.41; H113 5.22 6.51 20.40; H114 2.20 5.45 17.66"}, {"state": "CH₃COOH", "formula": "C₂H₄O₂", "bonded_neighbours_Å": {"H1": "O2 0.97"}, "bader_charges_e": {"H1": 0.59, "O5": -1.23}}, {"state": "the surface without its La atom and with 3 H in its place", "formula": "La₃₅H₃O₅₄", "other_starts_relaxed_by_dft_lie_higher_by_eV": [0.25, 0.39, 0.44], "bonded_neighbours_Å": {"H90": "O85 0.96", "H91": "O86 0.96", "H92": "O89 0.96", "O85": "H90 0.96, La77 2.44, La74 2.44", "O86": "H91 0.96, La76 2.44, La75 2.45", "O89": "H92 0.96, La78 2.44, La80 2.45", "O70": "La61 2.47, La78 2.58, La76 2.59, La63 2.83, La60 2.84", "O72": "La62 2.45, La80 2.49, La77 2.66, La63 2.74, La59 2.90", "O69": "La56 2.45, La75 2.50, La74 2.65, La60 2.75, La59 2.90"}, "gap_eV": {"r²SCAN+rVV10": 4.36, "HSE06-D3(BJ)": 5.16}, "dipole_e_Å": 0.13, "positions_Å": "O69 -0.36 6.74 14.15; O70 1.97 10.51 14.17; O72 4.28 6.75 14.15; O85 1.96 5.69 15.98; O86 -0.29 9.24 16.77; O89 4.24 9.26 16.80; H90 1.97 6.66 15.94; H91 0.30 8.89 17.44; H92 3.72 8.95 17.55"}, {"state": "La(CH₃COO)₃", "formula": "LaC₆H₉O₆", "bonded_neighbours_Å": {"La1": "O9 2.44, O16 2.44, O2 2.44, O5 2.44, O19 2.44, O12 2.45, C3 2.81, C17 2.81, C10 2.81"}, "bader_charges_e": {"La1": 2.25, "O2": -1.27, "O5": -1.27, "O9": -1.27, "O12": -1.26, "O16": -1.27, "O19": -1.27}, "homo_lumo_gap_eV": {"r²SCAN+rVV10": 5.35, "HSE06-D3(BJ)": 7.04}, "positions_Å": "La1 10.75 8.14 9.87; O2 12.34 6.63 8.79; C3 13.02 7.59 8.31; C4 14.21 7.29 7.45; O5 12.68 8.80 8.53; H6 14.91 8.13 7.46; H7 13.86 7.14 6.43; H8 14.69 6.38 7.78; O9 8.63 7.28 9.04; C10 8.24 8.42 8.65; C11 6.89 8.56 8.01; O12 8.98 9.45 8.80; H13 6.77 7.80 7.24; H14 6.13 8.37 8.77; H15 6.76 9.56 7.60; O16 10.76 7.28 12.15; C17 11.00 8.43 12.65; C18 11.10 8.58 14.14; O19 11.12 9.45 11.90; H20 11.59 7.72 14.57; H21 10.09 8.62 14.54; H22 11.62 9.50 14.40"}, {"state": "H₂O", "formula": "H₂O", "bonded_neighbours_Å": {"H1": "O2 0.96"}, "bader_charges_e": {"H1": 0.57, "O2": -1.14}}]}, "run_times": ["r²SCAN+rVV10 relaxation in our DFT code, with the learned potential PET-MAD choosing the steps, 20 runs (90 to 114 atoms): 78 to 666 s each on 16 vCPUs (AMD EPYC, Intel Xeon).", "r²SCAN+rVV10 single point in our DFT code, with a search for lower electronic states, 20 runs (90 to 114 atoms): 153 to 699 s each on 16 vCPUs (AMD EPYC, Intel Xeon, Intel Xeon 6975P-C).", "search for low forms with the learned potential PET-MAD and D3(BJ), 9 runs (92 to 114 atoms): 1,084 to 4,478 s each on 16 vCPUs (AMD EPYC, Intel Xeon).", "search for low forms with the learned potential PET-MAD and D3(BJ) (90 atoms): 1,950 s on 32 vCPUs (AMD EPYC).", "rev-vdW-DF2 single point in our DFT code, with a search for lower electronic states, 5 runs (90 to 114 atoms): 117 to 320 s each on 16 vCPUs (AMD EPYC, AMD EPYC 9755, Intel Xeon 6975P-C).", "RPBE single point in our DFT code, with a search for lower electronic states, 5 runs (90 to 114 atoms): 108 to 525 s each on 16 vCPUs (AMD EPYC, Intel Xeon, Intel Xeon 6975P-C).", "HSE06-D3(BJ) single point in our DFT code, with a search for lower electronic states, 3 runs (90 to 92 atoms): 26 to 36 s each on one H200.", "ωB97M-V single point in our DFT code, with a search for lower electronic states, 2 runs (90 to 92 atoms): 84 to 90 s each on one H200.", "HSE06-D3(BJ) single point in our DFT code, with a search for lower electronic states, 2 runs (106 to 114 atoms): 32 s each on one H100.", "ωB97M-V single point in our DFT code, with a search for lower electronic states, 3 runs (92 to 114 atoms): 91 to 99 s each on one H100.", "search for a molecule's low forms with the learned potential OrbMol-v2, 3 runs (3 to 22 atoms): 8 to 101 s each on 8 vCPUs (AMD EPYC, Intel Xeon).", "r²SCAN+rVV10 relaxation of a molecule in our DFT code, with the learned potential OrbMol-v2 choosing the steps, 3 runs (3 to 22 atoms): 14 to 36 s each on 16 vCPUs (AMD EPYC).", "r²SCAN+rVV10 single point of a molecule in our DFT code, with a search for lower electronic states, 2 runs (3 to 8 atoms): 32 to 40 s each on 8 vCPUs (AMD EPYC).", "rev-vdW-DF2 single point of a molecule in our DFT code, with a search for lower electronic states, 2 runs (3 to 8 atoms): 18 to 25 s each on 8 vCPUs (AMD EPYC).", "RPBE single point of a molecule in our DFT code, with a search for lower electronic states, 2 runs (3 to 8 atoms): 11 to 12 s each on 8 vCPUs (AMD EPYC).", "HSE06-D3(BJ) single point of a molecule in our DFT code, with a search for lower electronic states, 2 runs (3 to 8 atoms): 20 to 28 s each on 8 vCPUs (AMD EPYC).", "ωB97M-V single point of a molecule in our DFT code, with a search for lower electronic states, 2 runs (3 to 8 atoms): 66 to 117 s each on 8 vCPUs (AMD EPYC).", "a run of our DFT code that needed more memory (92 atoms): 259 s on 16 vCPUs (AMD EPYC).", "r²SCAN+rVV10 single point of a molecule in our DFT code, with a search for lower electronic states (22 atoms): 63 s on 16 vCPUs (AMD EPYC).", "rev-vdW-DF2 single point of a molecule in our DFT code, with a search for lower electronic states (22 atoms): 30 s on 16 vCPUs (AMD EPYC).", "RPBE single point of a molecule in our DFT code, with a search for lower electronic states (22 atoms): 24 s on 16 vCPUs (AMD EPYC).", "HSE06-D3(BJ) single point of a molecule in our DFT code, with a search for lower electronic states (22 atoms): 14 s on one H200.", "ωB97M-V single point of a molecule in our DFT code, with a search for lower electronic states (22 atoms): 40 s on one H200.", "r²SCAN+rVV10 single point of the bulk crystal in our DFT code, with a search for lower electronic states (5 atoms): 5 s on 16 vCPUs (AMD EPYC).", "rev-vdW-DF2 single point of the bulk crystal in our DFT code, with a search for lower electronic states (5 atoms): 4 s on 16 vCPUs (AMD EPYC).", "RPBE single point of the bulk crystal in our DFT code, with a search for lower electronic states (5 atoms): 5 s on 16 vCPUs (AMD EPYC).", "HSE06-D3(BJ) single point of the bulk crystal in our DFT code, with a search for lower electronic states (5 atoms): 13 s on one H200.", "ωB97M-V single point of the bulk crystal in our DFT code, with a search for lower electronic states (5 atoms): 15 s on one H200."]}